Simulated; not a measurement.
{"formula": "PdPtSbO6", "space_group": "C2/c", "property": "electric field gradients and quadrupole couplings", "method": {"name": "r²SCAN", "program": "dft", "known_error": "In our tests on 74 crystals, none a known magnet or with a U, 83 quadrupole couplings lay typically 10% from the measured ones, but small ones can be far off, and in four salts with nearly degenerate d orbitals Fe's Mössbauer splittings were mostly 1.6 to 3 times too large."}, "notes": ["The gradients are for atoms at rest. Vzz is the tensor's principal value of largest size. A coupling is the size of eQVzz/h, for the isotope's tabulated quadrupole moment Q (Stone, IAEA, INDC(NDS)-0833, 2021). A site's number counts its element's sites in the structure's order.", "Spin–orbit coupling is left out, which can move the gradients at and beside Pt and Sb. In our tests it moved some heavy elements' by next to nothing, and Bi's in Bi₂Se₃ by over half.", "The gradients are those of the magnetic state, whose order, uneven filling of the orbitals or slight distortion can give a site a gradient or an asymmetry that the structure's symmetry forbids. Where it makes a site's atoms differ, the largest is given. An NQR line leaves out the hyperfine field of that order, which would split it.", "The remaining notes are on the crystal's structure and ground state.", "r²SCAN can choose the wrong magnetic order, or give one to a crystal that really has none."], "caution": "Some of these results are doubtful; see the notes after them.", "structure": {"cell": {"a": 5.27, "b": 8.842, "c": 8.816, "beta": 92.99}, "sites": [["Pd", "4a", 0, 0, 0], ["Pt", "4e", 0, 0.329, 0.25], ["Sb", "4e", 0, 0.6632, 0.25], ["O", "8f", 0.1411, 0.4968, 0.1304], ["O", "8f", 0.1678, 0.1778, 0.6292], ["O", "8f", 0.1697, 0.1716, 0.1255]], "relaxed_in": "r²SCAN", "starting_structure": "a calculated one from the Alexandria database"}, "values": {"sites": {"Pd": {"Vzz_1e21_V_per_m2": null}, "Pt": {"Vzz_1e21_V_per_m2": null}, "Sb": {"Vzz_1e21_V_per_m2": 7.39, "asymmetry": 0.48, "Vzz_axis": "at 68° to its shortest bond (to O)", "isotope": "121Sb", "quadrupole_coupling_size_MHz": 97.0, "highest_NQR_line_MHz": 27.9}, "O1": {"Vzz_1e21_V_per_m2": -15.5, "asymmetry": 0.31, "isotope": "17O", "quadrupole_coupling_size_MHz": 9.58, "highest_NQR_line_MHz": 2.82}, "O2": {"Vzz_1e21_V_per_m2": -16.0, "asymmetry": 0.22, "isotope": "17O", "quadrupole_coupling_size_MHz": 9.89, "highest_NQR_line_MHz": 2.94}, "O3": {"Vzz_1e21_V_per_m2": -15.7, "asymmetry": 0.34, "isotope": "17O", "quadrupole_coupling_size_MHz": 9.71, "highest_NQR_line_MHz": 2.85}}}, "ground_state": {"method": "r²SCAN", "program": "dft", "energy_above_hull_meV_per_atom": 62, "magnetic_order": "antiferromagnetic"}, "notes_on_the_results": {"notes": ["In 10²¹ V/m², Vzz comes out as −8.1 (asymmetry 0.80) at Pd and −7.88 (asymmetry 0.06) at Pt. That isn't given as a value, since it's what is left of large parts that cancel, on which our codes have disagreed.", "By Löwdin's projections, Sb's p orbital along the axis of Vzz holds 0.56 electrons, and the two across it 0.59 each on average. These counts move charge from anions to cations, so they compare only between sites with like neighbours, and to about 0.03 electron. In our tests an imbalance of under 0.2 electron followed the gradient poorly.", "The remaining notes are on the crystal's structure and ground state.", "The crystal's relaxation began in space group P-31c with 18 atoms in the primitive cell, and didn't keep that symmetry.", "The ground state's band edges weren't searched for again with spin–orbit coupling, so its gap with that may be too wide.", "Without a U, the gap in r²SCAN of a compound with moments on an open d shell can be several times too narrow."]}, "run_times": {"this_property": ["r²SCAN single point with electric field gradients, 2 runs (36 atoms, spin-polarised): 51 s (128 k-points) and 85 s (250 k-points) on 16 vCPUs (AMD EPYC).", "r²SCAN single point (36 atoms, 300 k-points, spin-polarised): 2.2 min on 16 vCPUs (AMD EPYC).", "Together these used 72 vCPU-minutes."]}}